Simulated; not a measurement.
{"formula": "Lu2MgS4", "space_group": "Fd-3m", "property": "lattice thermal conductivity", "of": {"temperature_K": 300}, "method": {"name": "the phonons' Boltzmann equation with three-phonon, four-phonon and isotope scattering, and wave-like tunnelling between branches, on forces from r²SCAN", "program": "The DFT code, phono3py 4.13 and FourPhonon 1.3, with our own scripts for the force constants", "known_error": "In our test of r²SCAN near 300 K on 44 crystals that are bonded in three dimensions, it lay typically 13% above single crystals' measured values and 50% above polycrystals', and one in ten was off by a factor of 2."}, "notes": ["The conductivity is a mean over directions, for the perfect lattice as it is at 0 K, whether or not that survives to this temperature.", "The force constants were fitted to the forces in 44 randomly displaced supercells, with Born charges found by perturbation theory with r²SCAN.", "The strongest bonds set the cubic forces' share, which says little of a loosely held atom.", "The carriers' medians are weighted by the heat that each mode carries, and that of the free path needn't be the product of the other two. These medians follow whichever modes still carry the heat, so more scattering can raise them.", "Branches are counted from the lowest at each wavevector.", "The phonons' mesh has 729 wavevectors, and a listed mode's share of the heat is that of all its equivalent wavevectors together. The modes nearest Γ also stand for the longer waves that the mesh misses, so their shares, and those of the lowest frequencies, depend on the mesh.", "Tunnelling between branches is in the conductivity, and is left out of the shares of the heat and of the medians.", "Wavevectors q are in the reciprocal axes of the conventional cell.", "The remaining notes are on the crystal's structure and ground state.", "The gap in r²SCAN is typically 20 to 30% too narrow, by our tests."], "caution": "The crystal's structure or ground state is in some doubt; see the notes after the results.", "structure": {"origin_choice": 2, "cell": {"a": 10.95}, "sites": [["Lu", "16c", 0, 0, 0], ["Mg", "8b", 0.375, 0.375, 0.375], ["S", "32e", 0.2443, 0.2443, 0.2443]], "relaxed_in": "r²SCAN", "starting_structure": "a measured one from the Crystallography Open Database"}, "values": {"conductivity_W_per_m_K": 8.9, "isotopically_pure_conductivity_W_per_m_K": 8.9, "conductivity_in_100_nm_grains_W_per_m_K": 3.8, "frequency_below_which_heat_is_carried_in_100_nm_grains_cm-1": {"50%": 55, "90%": 105}, "percent_of_heat_by_the_lowest_three_branches_in_100_nm_grains": 54, "lattice_thermal_diffusivity_mm2_per_s": 5.5, "isochoric_heat_capacity_MJ_per_m3_K": 1.61, "heat_carriers": {"median_free_path_nm": 120, "median_speed_km_per_s": 2.4, "median_lifetime_ps": 64, "percent_of_heat_capacity_that_carries_half_the_heat": 0.75}, "frequency_below_which_heat_is_carried_cm-1": {"50%": 37, "90%": 83}, "percent_of_heat_by_frequency_cm-1": {"0 to 20": 14, "20 to 30": 28, "30 to 40": 10, "40 to 50": 17, "50 to 60": 6, "60 to 70": 6, "70 to 80": 6, "80 to 90": 7, "90 to 100": 2, "over 100": 5}, "percent_of_heat_by_branch": {"1": 21, "2": 28, "3": 24, "4": 3, "5": 1, "6": 8, "7 to 42": 15}, "modes_that_carry_the_most_heat": [{"branch": 3, "at": "q = (1/9, 1/9, 1/9)", "equivalent_wavevectors": 8, "frequency_cm-1": 28, "speed_km_per_s": 4.7, "lifetime_ps": 190, "percent_of_heat": 12.2}, {"branch": 3, "at": "q = (2/9, 0, 0)", "equivalent_wavevectors": 6, "frequency_cm-1": 29, "speed_km_per_s": 4.2, "lifetime_ps": 120, "percent_of_heat": 4.5}, {"branch": 3, "at": "q = (2/9, 2/9, 0)", "equivalent_wavevectors": 12, "frequency_cm-1": 43, "speed_km_per_s": 4.0, "lifetime_ps": 64, "percent_of_heat": 3.5}, {"branch": 1, "at": "q = (1/9, 1/9, 1/9)", "equivalent_wavevectors": 8, "frequency_cm-1": 13, "speed_km_per_s": 2.2, "lifetime_ps": 240, "percent_of_heat": 3.2}, {"branch": 2, "at": "q = (1/9, 1/9, 1/9)", "equivalent_wavevectors": 8, "frequency_cm-1": 13, "speed_km_per_s": 2.2, "lifetime_ps": 240, "percent_of_heat": 3.2}, {"branch": 2, "at": "q = (1/3, 1/9, 1/9)", "equivalent_wavevectors": 24, "frequency_cm-1": 27, "speed_km_per_s": 2.2, "lifetime_ps": 110, "percent_of_heat": 3.2}, {"branch": 1, "at": "q = (1/3, 1/9, 1/9)", "equivalent_wavevectors": 24, "frequency_cm-1": 26, "speed_km_per_s": 2.4, "lifetime_ps": 86, "percent_of_heat": 3.1}, {"branch": 2, "at": "q = (2/9, 0, 0)", "equivalent_wavevectors": 6, "frequency_cm-1": 18, "speed_km_per_s": 2.5, "lifetime_ps": 230, "percent_of_heat": 3.1}], "heat_capacity_weighted_anharmonic_linewidth_percent_of_frequency": 1.1, "cubic_forces_at_classical_thermal_displacements_percent_of_harmonic": 19, "four_phonon_percent_of_heat_carrying_phonons_scattering": 8, "tunnelling_percent_of_conductivity": 2}, "ground_state": {"method": "r²SCAN", "program": "dft", "energy_above_hull_meV_per_atom": 0, "magnetic_order": "none"}, "notes_on_the_results": {"notes": ["The conductivity would be 9% higher without four-phonon scattering, and unchanged in the relaxation-time approximation.", "Our own correction for the longest sound waves, which phono3py's mesh samples poorly, gives 14% of the conductivity.", "The grains' walls are taken to scatter every phonon. The conductivity in grains includes 0.19 W/(m K) of tunnelling, which was calculated again with the walls' scattering added to the modes' widths.", "By the fitted force constants, the lowest optical mode at Γ is 52 cm⁻¹, with 88% of its kinetic energy on Lu and 12% on S; and the lowest mode of the waves that double the cell, at L, is 42 cm⁻¹, moving the atoms mostly across the wavevector, with 78% of its kinetic energy on Lu and 20% on S. A mode can be low because its atoms are heavy, so these shares needn't show which atom is held most loosely.", "A separate calculation of its harmonic spectrum, by frozen waves, found no imaginary mode at its own wavevectors.", "The remaining notes are on the crystal's structure and ground state.", "Learned potentials relaxed some other structures of this formula and put them higher, and DFT didn't calculate them, so one may still be lower."]}, "run_times": {"this_property": ["Drawing of randomly displaced supercells: 1 s on 4 vCPUs (Intel Xeon).", "r²SCAN single point, 48 runs: from 11 s (42 atoms, 12 k-points) to 43 s (70 atoms, 12 k-points) on 16 vCPUs (AMD EPYC), summing to 18 min.", "r²SCAN DFPT permittivity and Born charges with their ground state (14 atoms, 4×4×4 k-mesh, further k-points of its own for the field's response): 13 s on 16 vCPUs (AMD EPYC).", "phono3py and FourPhonon, phonon Boltzmann transport with three-phonon scattering and randomly sampled four-phonon processes, after a fit of force constants to given forces (14 atoms, 729 three-phonon q-points): 1.7 min on 16 vCPUs (AMD EPYC).", "Together these used 5.3 vCPU-hours."]}}